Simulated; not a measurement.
{"formula": "KLiCeI5", "space_group": "C2/c", "property": "orbital make-up of the electronic states", "method": {"name": "r²SCAN+U (U = 1 eV on Ce), with Löwdin's projections of the states", "program": "dft", "known_error": "We haven't tested it with a U on an f shell, and without a U another choice of orbitals often changes a share by 10 to 60% of itself, and typically moves a centre by 0.1 eV, or by 0.3 for an early metal's d and 0.7 for a metal's p."}, "notes": ["The DFT code projects the states on free atoms' orbitals, made orthogonal by Löwdin's method, and our own script averages over energy, so counts and shares are approximate.", "A shell's centre is the mean energy of the middle 80% of its filled states, over all its element's atoms, and its marks are the means around their 10% and 90% points. Its count includes its share of the bonds, so a formally empty shell has one too.", "Energies are from the valence-band top, and states are counted down to −12 eV, or −17 for K 3p, Ce 5d and I 5p. A shell may have gaps between its marks, so its centre is a mean and needn't be a level. Weight in a distant band can pull a mark far out, and the centre too.", "The U lowers the filled states of the shell that it acts on and raises the empty ones, so these figures depend on its size.", "The shares of the highest filled and the lowest empty state are means over any states that are degenerate with them. Those within 0.3 eV can differ, since a flatter band nearby can outweigh that state.", "The rest of the states lies in shells that aren't named, such as most elements' outer s, or in no orbital, as between the atoms. Most metals' empty p shells aren't projected on, so their neighbours' counts and shares take in part of that weight.", "The d shell of Ce is wide enough to take in part of the neighbours' states, so its weight in the filled states can be too high.", "These states are calculated without spin–orbit coupling, which would split Ce 4f and I 5p.", "The remaining notes are on the crystal's structure and ground state.", "In our tests on UO₂, CeO₂ and CeF₃, the gap in r²SCAN+U was about 1 to 3 eV too narrow (against the measured gaps in Chen and Kaltsoyannis, J. Phys. Chem. C 126, 11426, 2022; Lukens et al., Chemical Science, 2023; and Itoh et al., Journal of Luminescence, 2009).", "r²SCAN+U can choose the wrong magnetic order, or give one to a crystal that really has none."], "caution": "The crystal's structure or ground state is in some doubt; see the notes after the results.", "values": {"filled_shells": {"K 3p": {"electrons_per_atom": 6.0, "centre_eV": -13.25, "lower_mark_eV": -13.3, "upper_mark_eV": -13.2}, "Ce 5d": {"electrons_per_atom": 1.7, "centre_eV": null, "lower_mark_eV": null, "upper_mark_eV": -1.1}, "Ce 4f": {"electrons_per_atom": 1.2, "centre_eV": -0.07, "lower_mark_eV": -1.0, "upper_mark_eV": 0.0}, "I 5p": {"electrons_per_atom": 5.5, "centre_eV": -1.38, "lower_mark_eV": -2.3, "upper_mark_eV": -0.7}}, "shares_within_0.3_eV_of_the_valence_band_top_percent": {"Ce 4f": 100}, "shares_within_0.3_eV_of_the_conduction_band_bottom_percent": {"Ce 4f": 96, "I 5p": 3, "the rest": 1}, "shares_of_the_highest_filled_state_percent": {"Ce 4f": 100}, "shares_of_the_lowest_empty_state_percent": {"Ce 4f": 96, "I 5p": 2, "Ce 5d": 1, "the rest": 1}}, "structure": {"cell": {"a": 10.016, "b": 13.738, "c": 11.451, "beta": 112.53}, "sites": [["K", "4e", 0, 0.3684, 0.25], ["Li", "4e", 0, 0.6903, 0.25], ["Ce", "4a", 0, 0, 0], ["I", "4e", 0, 0.0996, 0.25], ["I", "8f", 0.134, 0.198, 0.6285], ["I", "8f", 0.1826, 0.4281, 0.9449]], "relaxed_in": "r²SCAN+U (U = 1 eV on Ce)", "starting_structure": "a calculated one from the Alexandria database"}, "ground_state": {"method": "r²SCAN+U", "program": "dft", "energy_above_hull_meV_per_atom": 37, "magnetic_order": "antiferromagnetic", "kind_of_order_is_decided_in_this_method": false}, "notes_on_the_results": {"notes": ["Part of Ce 5d lies far down, among the s bands, which pull its lower mark down to −10.0 eV, and can pull its centre too, which comes out at −2.58 eV, so neither is given as a value.", "The highest energy at which K 3p holds most of the states is −13.22 eV, and the next band begins 1.25 eV above that.", "The remaining notes are on the crystal's structure and ground state.", "The competing phase LiI in space group P6_3mc has its ions in tetrahedra, and isn't the usual form, which is rock salt.", "The magnetic order is undecided, since the lowest states are too close to rank with confidence.", "The electrons with a U may settle in several states, and this is the lowest that a search found in this cell."]}, "run_times": {"this_property": ["r²SCAN+U single point with density of states (16 atoms, 48 k-points, 384-point k-mesh for the density of states, spin-polarised): 2.7 min on 16 vCPUs (AMD EPYC)."]}}